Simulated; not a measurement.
{"conductor": "Pt2Si (space group I4/mmm)", "space_group": "I4/mmm (139)", "shape": "a free-standing (101) film with both faces ending in Pt that, as cut, lies 0.82 Å above the next layer, of Si", "atoms_in_the_bare_cut's_repeat": "Pt2Si", "nominal_thickness_nm_at_r²SCAN's_lattice": 0.33, "series": ["The (101) films of Pt2Si (space group I4/mmm) with both faces ending in Pt that, as cut, lies 0.82 Å above the next layer, of Si"], "about": "The ballistic conductance counts the channels that are open along the current, with the atoms at rest. It's the most that this perfect periodic structure could pass, with ideal contacts, and isn't a resistivity: a real line conducts far less once it's longer than a mean free path, and roughness can scatter its surface's states most.", "method": "Plane-wave PAW DFT in VASP, in r²SCAN, PBEsol, RPBE and PBEsol+SOC, at 450 eV, with the datasets Si and Pt, about 15 Å of vacuum and no dipole correction. The structure is r²SCAN's, and in PBEsol and RPBE it's scaled evenly to that method's own bulk volume, without being relaxed again. PBEsol+SOC adds spin–orbit coupling to PBEsol's converged potential, without further self-consistency. The self-consistent run, which gives the work function, has a Gaussian smearing of 0.06 eV, and k-points that span 60 Å or more. In its fixed potential we took the bands and their slopes at 387 k-points in r²SCAN, on a mesh that is 2 times as fine near the Fermi level. Our own script then continued each level linearly across its cell of that mesh, found the chemical potential at 300 K, and averaged the number of open channels over the electrons' energies. The bulk's values are calculated likewise, along the same direction. The nominal thickness is that of a layer that holds the conductor's atoms at the bulk's mean volume for an atom. The excess energy is at 0 K, over as much of the bulk crystal as its atoms make. 1 fΩ m² is 10⁻¹⁵ Ω m², and one quantum is 77.5 µS.", "structure_found_by": "It's a flat cut through the crystal. It keeps r²SCAN's bulk lattice along its plane, in the shortest repeat. PBEsol relaxed all its atoms, both as cut and from a shaken start with no symmetry. The shaken one ended no lower, to within 4 meV, so r²SCAN then relaxed the other. Longer repeats and other packings weren't searched, so it needn't be the lowest form, and a real film might reconstruct or break up. r²SCAN's relaxation has 0.1 eV of smearing, and k-points that span 40 Å or more. With those it also tried a start with parallel moments and one with mixed signs. No moment of 0.1 μB stayed that lowers the cell by 3 meV, so the final runs start with no spin.", "tests": "Our sums gave free electrons' exact conductance within 1% in one, two and three dimensions, but they can miscount at a node or a small gap, usually upwards, unless the mesh there is very fine. Several metals' bulk conductances are within about 1% of those that a second code, our DFT code, gave by another method, and CoSi's and CuAl2's within 3%. A finer mesh moved most tested bulks' by at most about 1%. In seven films, of Cu, Ru, Mo, NiAl, MoP, CoSi and NbAs, a cutoff of 600 eV, 5 Å more vacuum, denser k-points or a finer mesh for the bands moved r²SCAN's conductance by at most 1.1%, its excess energy by 0.4% and its work function by 0.03 eV (0.7%). ", "lab_check": "The conductance hasn't been checked against measurements. The work functions missed our check, on 24 clean faces of ten elements, in films of 1.5 nm or more, against Derry, Kern and Worth's recommended values (as arXiv:1902.07811 quotes them). On average r²SCAN's were 0.28 eV (5.9%) off, PBEsol's 0.20 eV (4.2%) and RPBE's 0.41 eV (8.7%), mostly too low, where our mark was 5%. Their changes between faces were 38 to 43% off, against a mark of 35%, though about 89% had the right sign.", "results": {"r²SCAN": {"ballistic_conductance_along": {"[010]": {"in_quanta_of_2e2_over_h_per_nm_of_width": 3.71, "per_area_of_the_cross_section_per_fOhm_m2": 0.874, "the_bulk's_per_fOhm_m2": 0.497, "over_the_bulk's": 1.76, "quanta_with_the_chemical_potential_shifted_by_eV": {"-0.2": 4.65, "-0.1": 4.54, "+0.1": 3.05, "+0.2": 2.42}, "conductivity_over_the_bulk's_if_all_states_had_one_lifetime": 1.33}, "[1-1-1]": {"in_quanta_of_2e2_over_h_per_nm_of_width": 3.61, "per_area_of_the_cross_section_per_fOhm_m2": 0.85, "the_bulk's_per_fOhm_m2": 0.804, "over_the_bulk's": 1.06, "quanta_with_the_chemical_potential_shifted_by_eV": {"-0.2": 4.46, "-0.1": 4.21, "+0.1": 3.0, "+0.2": 2.43}, "conductivity_over_the_bulk's_if_all_states_had_one_lifetime": 0.739}}, "density_of_states_at_the_chemical_potential_per_eV_and_atom_of_the_conductor": 0.399, "the_bulk's_density_of_states": 0.236, "work_function_eV": 5.31, "excess_energy_eV_per_atom": 0.937, "excess_energy_per_nominal_surface_J_m2": 1.6}, "PBEsol": {"lengths_scaled_by": 0.9962, "ballistic_conductance_along": {"[010]": {"in_quanta_of_2e2_over_h_per_nm_of_width": 3.74, "per_area_of_the_cross_section_per_fOhm_m2": 0.883, "the_bulk's_per_fOhm_m2": 0.5, "over_the_bulk's": 1.77, "quanta_with_the_chemical_potential_shifted_by_eV": {"-0.2": 4.64, "-0.1": 4.58, "+0.1": 3.04, "+0.2": 2.36}, "conductivity_over_the_bulk's_if_all_states_had_one_lifetime": 1.33}, "[1-1-1]": {"in_quanta_of_2e2_over_h_per_nm_of_width": 3.63, "per_area_of_the_cross_section_per_fOhm_m2": 0.859, "the_bulk's_per_fOhm_m2": 0.813, "over_the_bulk's": 1.06, "quanta_with_the_chemical_potential_shifted_by_eV": {"-0.2": 4.48, "-0.1": 4.25, "+0.1": 2.99, "+0.2": 2.38}, "conductivity_over_the_bulk's_if_all_states_had_one_lifetime": 0.74}}, "density_of_states_at_the_chemical_potential_per_eV_and_atom_of_the_conductor": 0.42, "the_bulk's_density_of_states": 0.248, "work_function_eV": 5.35, "excess_energy_eV_per_atom": 0.997, "excess_energy_per_nominal_surface_J_m2": 1.71}, "RPBE": {"lengths_scaled_by": 1.0118, "ballistic_conductance_along": {"[010]": {"in_quanta_of_2e2_over_h_per_nm_of_width": 3.94, "per_area_of_the_cross_section_per_fOhm_m2": 0.918, "the_bulk's_per_fOhm_m2": 0.489, "over_the_bulk's": 1.88, "quanta_with_the_chemical_potential_shifted_by_eV": {"-0.2": 4.54, "-0.1": 4.66, "+0.1": 3.2, "+0.2": 2.56}, "conductivity_over_the_bulk's_if_all_states_had_one_lifetime": 1.45}, "[1-1-1]": {"in_quanta_of_2e2_over_h_per_nm_of_width": 3.8, "per_area_of_the_cross_section_per_fOhm_m2": 0.885, "the_bulk's_per_fOhm_m2": 0.784, "over_the_bulk's": 1.13, "quanta_with_the_chemical_potential_shifted_by_eV": {"-0.2": 4.46, "-0.1": 4.35, "+0.1": 3.15, "+0.2": 2.57}, "conductivity_over_the_bulk's_if_all_states_had_one_lifetime": 0.807}}, "density_of_states_at_the_chemical_potential_per_eV_and_atom_of_the_conductor": 0.463, "the_bulk's_density_of_states": 0.258, "work_function_eV": 5.1, "excess_energy_eV_per_atom": 0.728, "excess_energy_per_nominal_surface_J_m2": 1.21}, "PBEsol+SOC": {"lengths_scaled_by": 0.9962, "ballistic_conductance_along": {"[010]": {"in_quanta_of_2e2_over_h_per_nm_of_width": 3.56, "per_area_of_the_cross_section_per_fOhm_m2": 0.842, "the_bulk's_per_fOhm_m2": 0.48, "over_the_bulk's": 1.75, "quanta_with_the_chemical_potential_shifted_by_eV": {"-0.2": 4.41, "-0.1": 4.47, "+0.1": 2.71, "+0.2": 1.81}, "conductivity_over_the_bulk's_if_all_states_had_one_lifetime": 1.23}, "[1-1-1]": {"in_quanta_of_2e2_over_h_per_nm_of_width": 3.42, "per_area_of_the_cross_section_per_fOhm_m2": 0.807, "the_bulk's_per_fOhm_m2": 0.757, "over_the_bulk's": 1.07, "quanta_with_the_chemical_potential_shifted_by_eV": {"-0.2": 4.29, "-0.1": 4.11, "+0.1": 2.66, "+0.2": 1.77}, "conductivity_over_the_bulk's_if_all_states_had_one_lifetime": 0.727}}, "density_of_states_at_the_chemical_potential_per_eV_and_atom_of_the_conductor": 0.468, "the_bulk's_density_of_states": 0.263}}, "agreement_on_the_conductance_per_area": {"[010]": {"range_across_methods_as_percent_of_their_mean": 9, "it_is": "above the bulk's in every method"}, "[1-1-1]": {"range_across_methods_as_percent_of_their_mean": 9, "it_is": "above the bulk's in every method"}}, "inside_the_film": {"about": "In r²SCAN. The shares of the conductance along [010] weigh each state by its projections on the atoms' spheres, which favour d orbitals.", "layers": 3, "spacings_of_the_top_layers_in_the_bulk_and_here_A": [[0.823, 0.668], [0.823, 0.668]], "percent_of_the_conductance_by_layer_from_the_top": [["Pt", 43.3], ["Si", 13.3], ["Pt", 43.3]]}, "structure_in_r²SCAN": {"repeat_A": [[3.9467, 0.0, 0.0], [1.9734, 3.5747, 0.0]], "currents'_directions": {"[010]": [1.0, 0.0, 0.0], "[1-1-1]": [0.483, 0.875, 0.0]}, "atoms_A": [["Pt", 3.947, 2.394, 7.632], ["Si", 5.92, 3.575, 8.3], ["Pt", 1.973, 1.18, 8.968]]}, "run_times": ["r²SCAN relaxation of a bulk crystal, in VASP, 2 runs (3 atoms): 96 to 104 s each on 16 vCPUs (AMD EPYC, Intel Xeon).", "r²SCAN bands of a bulk crystal, in VASP (3 atoms): 668 s on 32 vCPUs (AMD EPYC).", "PBEsol relaxation of a bulk crystal, in VASP, 2 runs (3 atoms): 15 to 35 s each on 16 vCPUs (AMD EPYC).", "PBEsol bands of a bulk crystal, in VASP (3 atoms): 210 s on 32 vCPUs (AMD EPYC).", "RPBE relaxation of a bulk crystal, in VASP, 2 runs (3 atoms): 19 to 112 s each on 16 vCPUs (AMD EPYC, Intel Xeon).", "RPBE bands of a bulk crystal, in VASP (3 atoms): 232 s on 32 vCPUs (Intel Xeon).", "PBEsol bands with spin–orbit coupling of a bulk crystal, in VASP (3 atoms): 2,504 s on 32 vCPUs (AMD EPYC).", "PBEsol relaxation of a film, in VASP, 2 runs (3 atoms): 45 to 95 s each on 16 vCPUs (Intel Xeon).", "r²SCAN relaxation of a film, in VASP (3 atoms): 95 s on 16 vCPUs (Intel Xeon).", "r²SCAN single point of a film, in VASP, 2 runs (3 atoms): 95 to 151 s each on 16 vCPUs (AMD EPYC).", "r²SCAN bands of a film, in VASP (3 atoms): 473 s on 16 vCPUs (AMD EPYC).", "r²SCAN single point of a bulk crystal, in VASP (3 atoms): 372 s on 16 vCPUs (Intel Xeon).", "PBEsol bands of a film, in VASP (3 atoms): 189 s on 16 vCPUs (AMD EPYC).", "PBEsol single point of a bulk crystal, in VASP (3 atoms): 103 s on 16 vCPUs (AMD EPYC).", "RPBE bands of a film, in VASP (3 atoms): 202 s on 16 vCPUs (AMD EPYC).", "RPBE single point of a bulk crystal, in VASP (3 atoms): 187 s on 16 vCPUs (AMD EPYC).", "PBEsol bands with spin–orbit coupling of a film, in VASP (3 atoms): 706 s on 16 vCPUs (AMD EPYC)."]}